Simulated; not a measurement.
{"material": "amorphous Ge₁₇Te₄₅Se₃₈", "family": "selector and phase-change alloys", "design": {"base": "Te", "second": "Ge", "second_percent": 17, "third": "Se", "third_percent": 38, "fourth": null, "fourth_percent": 0}, "nominal_atomic_percent": {"Ge": 17.0, "Se": 38.0, "Te": 45.0}, "method": "A learned potential (a NEP) cooled 6 melts of about 100 atoms (starting temperature 1200 K) at 0.7 K/ps, under 0.3 GPa, and another, PET-MAD, annealed them. r²SCAN+rVV10 then relaxed each glass's atoms and volume at 0 K. The melts were cooled under a load, which was chosen to bring six trial glasses near their measured densities. So fast a quench leaves more disorder than a real glass has, and the composition may really crystallise or unmix. The cells were relaxed in r²SCAN+rVV10 at one k-point, without spin, first by VASP and then more tightly by our DFT code, which moved a cell's atoms by up to 0.55 Å. The density, the neighbours, the spectrum and HSE06's levels are our DFT code's, of the cells as it left them. The moduli, the formation energy and any dielectric constant are VASP's, of the cells as VASP had left them. A cell counts as relaxed if no force is over 0.15 eV/Å. A learned potential proposes how the ions follow a strain or a field, and directions in which it slides are pinned. That can leave one cell's modulus a fifth too high. The moduli are Voigt's averages, an upper bound. Neighbours are counted within 0.4 Å of the sum of their covalent radii but not across four-membered rings, and their means are over the atoms. The mean bond length averages each kind of bond's median. The formation energy is from the elements' crystals and molecules, whose runs had their own cutoff and k-meshes, with no correction. The electrons' responses are plain r²SCAN's. The spectrum is our DFT code's, of independent electrons on a 2×2×2 mesh, with the empty bands raised by HSE06's shift. Tauc's line is fitted where α is 100,000 to 400,000 per cm. The index is at 1550 nm, from that spectrum alone. The index leaves out the defects' absorption, below the Tauc gap or under 0.25 eV in r²SCAN. From that cut up to the foot of the range of Tauc's fit, or to 0.2 eV above the cut if that is higher, ε₂ is capped by a curve of Tauc's form, (1 − cut/E)², which is scaled to meet the spectrum there, so that ε₂ falls to zero with no step. That shape is a choice. The index's standard error holds the cut and the cap still. A nearly gapless cell's index can be a fifth from the others'. The gap between a cell's HSE06 levels is left out where its gap at Γ in r²SCAN+rVV10 is under 0.25 eV, as such a cell may have a lower state with spin. In plain r²SCAN the mean gap of the cells whose HSE06 gaps are given is 0.50 eV at Γ, but 0.39 eV on the spectrum's mesh, so a gap at Γ can overstate a cell's band gap.", "check_against_measurements": {"summary": "Against measurements on chalcogenide films and glasses, this method's mean error, and its root-mean-square error in a change, were: density 3% low and 4% (32 cases, and 1 with no value); Young's modulus 14% low and 20% (32 cases); index 7% high and 11% (18 cases); dielectric constant κ 4% high and 24% (8 cases, and 2 with no value); Tauc gap 22% low and 29% (27 cases). Over amorphous materials of all sorts, they were 1% high and 2% for 50 bond lengths, and 1% high and 13% for 53 coordination numbers. Between like materials the Tauc gap did no better than predicting no change. There were too few cases to judge dielectric constant κ. No formation energy or thermal conductivity was compared. The check didn't have the cap on the spectrum, or our DFT code's relaxation, spectra and levels, so the errors with those are untested.", "properties": {"density": {"bar": "met", "least_change_taken_as_resolved": "10%"}, "Young's modulus": {"bar": "missed, with an error in a change of 20%, against a bar of 13% and 44% for predicting no change", "least_change_taken_as_resolved": "22%"}, "refractive index": {"bar": "missed, with an error in a change of 11%, against a bar of 3.5% and 22% for predicting no change", "least_change_taken_as_resolved": "13%"}, "mean bond length": {"bar": "missed, with an error in a change of 2.7% among films, against a bar of 2% and 22% for predicting no change", "least_change_taken_as_resolved": "4%"}, "mean coordination number": {"bar": "missed, with an error in a change of 13% (15% among films), against a bar of 10% and 69% for predicting no change", "least_change_taken_as_resolved": "17%"}}, "failed": {"Tauc gap, between like materials": "an error in a change of 29%, against a bar of 9% and 24% for predicting no change"}}, "density_g_per_cm3": {"mean": 4.967, "standard_error": 0.034, "cells": 6}, "youngs_modulus_gpa": null, "refractive_index": {"mean": 3.311, "standard_error": 0.069, "cells": 6}, "tauc_gap_ev": {"mean": 0.95, "standard_error": 0.083, "cells": 6}, "mean_coordination": {"mean": 2.407, "standard_error": 0.013, "cells": 6}, "mean_bond_length_angstrom": {"mean": 2.549, "standard_error": 0.004, "cells": 6}, "formation_energy_ev_per_atom": {"mean": -0.037, "standard_error": 0.004, "cells": 6}, "reuss_lower_bound_on_youngs_modulus_gpa": null, "neighbours": {"Ge": {"Ge": {"number": 0.039, "median_distance_angstrom": 2.464}, "Se": {"number": 3.275, "median_distance_angstrom": 2.381}, "Te": {"number": 0.686, "median_distance_angstrom": 2.614}}, "Se": {"Ge": {"number": 1.465, "median_distance_angstrom": 2.381}, "Se": {"number": 0.035, "median_distance_angstrom": 2.363}, "Te": {"number": 0.496, "median_distance_angstrom": 2.589}}, "Te": {"Ge": {"number": 0.259, "median_distance_angstrom": 2.614}, "Se": {"number": 0.419, "median_distance_angstrom": 2.589}, "Te": {"number": 1.474, "median_distance_angstrom": 2.79}}}, "spectrum": {"note": "Near and below the gap it includes the defect states that so fast a quench leaves. There one cell's transition can dominate, and so coarse a mesh can exaggerate it. Points that those lowest transitions dominate are left out.", "photon_energy_ev": [1.0, 1.5, 2.0, 2.5, 3.0, 3.5, 4.0], "epsilon_2": [2.169, 3.995, 7.843, 10.287, 10.972, 9.885, 8.152]}, "each_cells_hse06_gap_between_levels_at_gamma_ev": [0.834, 1.341, 0.706, null, 0.414, 0.452], "hse06_shift_of_the_spectrum_ev": 0.383, "each_cells_refractive_index": [3.216, 3.208, 3.204, 3.627, 3.309, 3.282], "notes_on_the_results": {"why_null": "Values of youngs_modulus_gpa and reuss_lower_bound_on_youngs_modulus_gpa that aren't known to be sound are left out.", "remarks": ["Cell 1 gave no response to a field. As VASP had left it, its gap in r²SCAN is under 0.25 eV, which is too narrow for a finite field.", "Cell 3 gave no response to a field. The electrons didn't reach self-consistency.", "Cell 4 gave no response to a field. As VASP had left it, its gap in r²SCAN is under 0.25 eV, which is too narrow for a finite field.", "HSE06's highest filled and lowest empty levels at Γ may be a defect's.", "HSE06's shift is how much further apart it puts the six levels on each side of the gap, on average, than r²SCAN does.", "Tauc's line is fitted to the cells' mean r²SCAN spectrum of independent electrons, raised by HSE06's shift, where α is 100,000 to 400,000 cm⁻¹.", "The cells that have a spectrum have a mean density of 4.967 g/cm³.", "The index depends on the place and the shape of its cut. With a linear ramp from 0.2 eV below the cut to 0.2 eV above it, in place of the cap, it would be 3.430."]}, "run_times": ["melt and quench on a learned NEP in LAMMPS, and an anneal on PET-MAD-S 1.6, 6 runs (100 atoms): 972 to 1,249 s each on 4 vCPUs (AMD EPYC).", "r²SCAN+rVV10 relaxation in our DFT code, 6 runs (100 atoms): 127 to 394 s each on 8 vCPUs (AMD EPYC, Intel Xeon).", "r²SCAN optical spectrum and HSE06 levels in our DFT code, 6 runs (100 atoms): 123 to 277 s each on 16 vCPUs (AMD EPYC, Intel Xeon)."]}